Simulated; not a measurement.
{"formula": "LaAu", "space_group": "Pnma", "property": "electric field gradients and quadrupole couplings", "method": {"name": "r²SCAN", "program": "dft", "known_error": "These runs use's own PAW data, which differ from the ground state's."}, "notes": ["The gradients are for atoms at rest. Vzz is the tensor's principal value of largest size. A coupling is the size of eQVzz/h, for the isotope's tabulated quadrupole moment Q (Stone, IAEA, INDC(NDS)-0833, 2021).", "Spin–orbit coupling is left out, which can move the gradients at and beside Au. In our tests it moved some heavy elements' by next to nothing, and Bi's in Bi₂Se₃ by over half."], "caution": "Some of these results are doubtful; see the notes after them.", "structure": {"cell": {"a": 7.648, "b": 4.872, "c": 5.929}, "sites": [["La", "4c", 0.1872, 0.25, 0.1456], ["Au", "4c", 0.0407, 0.25, 0.6506]], "relaxed_in": "r²SCAN", "starting_structure": "a calculated one from the Materials Project"}, "values": {"sites": {"La": {"Vzz_1e21_V_per_m2": 9.2, "asymmetry": 0.14, "isotope": "139La", "quadrupole_coupling_size_MHz": 45.8, "highest_NQR_line_MHz": 9.8}, "Au": {"Vzz_1e21_V_per_m2": 15.0, "asymmetry": 0.74, "Vzz_axis": "at 89° to its shortest bond (to Au)", "isotope": "197Au", "quadrupole_coupling_size_MHz": 198, "highest_NQR_line_MHz": 108}}}, "ground_state": {"method": "r²SCAN", "program": "dft", "energy_above_hull_meV_per_atom": 0, "magnetic_order": "none"}, "notes_on_the_results": {"notes": ["By Löwdin's projections in the DFT code, Au's d orbitals hold 9.57 electrons, and dxy + dx²−y² − (dxz + dyz)/2 − dz² is −0.02, with z along the axis of Vzz. These counts move charge from anions to cations, so they compare only between sites with like neighbours, and to about 0.03 electron. A positive imbalance makes Vzz more positive, but uneven p orbitals, which aren't counted, often outweigh it.", "The gradient at Au is less sure than the known error says. Those of linear gold(I) were 11 to 38% too small, and those of square-planar gold(III) up to 1.9 mm/s off, most of all where the measured one is near zero.", "At La, a coarser mesh of k-points may change the gradient by up to a quarter, or by 0.04 × 10²¹ V/m² where it is small."]}, "run_times": {"this_property": ["r²SCAN single point with electric field gradients (8 atoms, 1,872 k-points): 2.2 min on 4 vCPUs (Intel Xeon).", "r²SCAN single point with electric field gradients on a coarser k-mesh as a check (8 atoms, 864 k-points): 81 s on 4 vCPUs (Intel Xeon).", "r²SCAN single point (8 atoms, 400 k-points): 31 s on 4 vCPUs (AMD EPYC).", "Together these used 16 vCPU-minutes."]}}